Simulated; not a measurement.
{"formula": "KTl2NpF8", "space_group": "I-4m2", "property": "effective masses", "method": {"name": "r²SCAN without spin–orbit coupling or phonons, as the bare bands' conductivity masses, averaged over each edge's carriers at 300 K", "program": "The DFT code and BoltzTraP2 26.3.1"}, "notes": ["A carrier's mass is the harmonic mean over directions.", "The distance to the next band is the least at one k-point, among the states within 0.1 eV of the edge.", "The masses are averaged over magnetic domains.", "A density-of-states mass is that of one band with both spins which would hold as many carriers.", "The moments are held in their order, which a real crystal may have lost at 300 K. Another order, even of nearly the same energy, can halve or double a heavy mass.", "Values are capped at 50 mₑ. A heavier mass is only rough, and the interpolation's noise can make it far too light.", "In reality an actinide's 5f bands are much changed by spin–orbit coupling and by correlation, which are left out, so the figures for any edge that is made of them are only a rough guide.", "Coordinates of k are in the reciprocal axes of the conventional cell.", "The remaining notes are on the crystal's structure and ground state.", "A partly filled 5f shell has several states in r²SCAN, and a calculation can end in one that is up to 0.1 eV per atom above the lowest, with another gap and another ranking of the magnetic orders.", "The ground state's moments on neptunium are the spins alone, without the orbital moments that spin–orbit coupling brings. The real moments on neptunium, and their order, may be quite different, or they may vanish.", "r²SCAN puts the filled 5f levels of neptunium too high and the empty ones too low, so the real gap may be much wider than r²SCAN's, as it was by 1.5 to 2 eV in our tests of three dioxides.", "r²SCAN can choose the wrong magnetic order, or give one to a crystal that really has none."], "caution": "Some of these results are doubtful; see the notes after them.", "values": {"electron_mass_mₑ": 14, "electron_masses_by_direction_mₑ": {"in the ab plane": 9.5, "along c": "over 50"}, "electron_density_of_states_mass_mₑ": 9.2, "effective_density_of_conduction_states_at_300_K_per_cm3": 7e+20, "conduction_bottom_at": "zone-boundary point k = (0, 0, 1)", "distance_to_the_next_conduction_band_of_its_spin_eV": 0.34, "distance_to_the_conduction_bottom_of_the_other_spin_eV": 1.41, "hole_mass_mₑ": 4.1, "hole_masses_by_direction_mₑ": {"in the ab plane": 3.9, "along c": 4.7}, "hole_density_of_states_mass_mₑ": 3.7, "effective_density_of_valence_states_at_300_K_per_cm3": 1.8e+20, "valence_top_at": "near k = (0.37, 0, 0)", "distance_to_the_next_valence_band_of_its_spin_eV": 0.22, "distance_to_the_valence_top_of_the_other_spin_eV": 0.51}, "structure": {"cell": {"a": 6.09, "c": 11.82}, "sites": [["K", "2a", 0, 0, 0], ["Tl", "2b", 0, 0, 0.5], ["Tl", "2c", 0, 0.5, 0.25], ["Np", "2d", 0, 0.5, 0.75], ["F", "16j", 0.2057, 0.2903, 0.8577]], "relaxed_in": "r²SCAN", "starting_structure": "a calculated one from the Alexandria database"}, "ground_state": {"method": "r²SCAN", "program": "dft", "energy_above_hull_meV_per_atom": 51, "magnetic_order": "ferromagnetic", "kind_of_order_is_decided_in_this_method": false}, "notes_on_the_results": {"notes": ["Electrons, whose edge lies at the zone-boundary point k = (0, 0, 1): 9.54 mₑ in the ab plane and 270 along c, with a harmonic mean of 14.1. Their density-of-states mass, that of one band with both spins which would hold as many carriers as all their valleys do, is 9.21 mₑ. At the edge's own wavevector, the next band of its spin lies 0.44 eV higher. Among the states within 0.1 eV of the edge, that vertical distance falls to about 0.34 eV. The other spin's edge lies about 1.41 eV higher.", "HSE06 puts the valence top near k = (0.5, 0.25, 0.5), so the holes' masses may differ from these.", "The gap of these bands, 0.55 eV, is well under HSE06's, 2.00, so their edges may be other states than the real ones, or have other shapes.", "The remaining notes are on the crystal's structure and ground state.", "The magnetic order is undecided, since the lowest states are too close to rank with confidence.", "A distortion to a lower symmetry strains the crystal by up to 0.2%, which is averaged out in the structure that is given."], "on_the_method": {"known_error": "We have no test on magnets or on bands as narrow as its electrons' and holes', whose masses depend strongly on the functional, and whose real carriers often hop as small polarons."}}, "run_times": {"this_property": ["r²SCAN single point with band energies, 6 runs (12 atoms, 200 k-points, spin-polarised): from 18 s (bands at 51 k-points) to 2.4 min (bands at 320 k-points) on 16 vCPUs, summing to 7.8 min.", "BoltzTraP2, band interpolation and Boltzmann transport (12 atoms, 5 bands, 333 irreducible k-points): 9 s on 4 vCPUs (Intel Xeon).", "Together these used 2.1 vCPU-hours."]}}